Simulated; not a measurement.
{"formula": "SbS2", "space_group": "C2/m", "property": "band gap", "method": {"name": "HSE06, without phonons or spin–orbit coupling, but for the values that name the coupling", "program": "dft", "known_error": "In our tests on 150 semiconductors to which it gave 1 to 4 eV, HSE06 missed the measured gap by 0.3 eV on average, and was up to about 1 eV too narrow in ionic ones."}, "notes": ["HSE06's band edges were sought on its k-mesh, at points where the ground state's bands lie at or near their edges, and where its own levels pointed to a narrower gap. So a place that symmetry doesn't fix is usually taken from those bands, and is only rough.", "The change that spin–orbit coupling makes to the gap is from HSE06 made self-consistent with it.", "Coordinates of k are in the reciprocal axes of the conventional cell."], "values": {"band_gap_eV": 1.35, "gap_type": "direct", "valence_top_at": "near k = (0, 0.48, 0.5)", "conduction_bottom_at": "near k = (0, 0.48, 0.5)", "least_direct_gap_eV": 1.35, "band_gap_with_spin_orbit_eV": 1.34, "least_direct_gap_with_spin_orbit_eV": 1.34}, "structure": {"cell": {"a": 13.69, "b": 3.927, "c": 5.506, "beta": 109.31}, "sites": [["Sb", "4i", 0.1412, 0, 0.2554], ["S", "4i", 0.2185, 0, 0.7259], ["S", "4i", 0.4944, 0, 0.6824]], "relaxed_in": "r²SCAN+rVV10", "starting_structure": "a calculated one from the Alexandria database"}, "ground_state": {"method": "r²SCAN+rVV10", "program": "dft", "energy_above_hull_meV_per_atom": 27, "band_gap_eV": 0.91, "band_gap_with_spin_orbit_eV": 0.9, "magnetic_order": "none"}, "notes_on_the_results": {"notes": ["The remaining notes are on the crystal's structure and ground state.", "Another structure of this formula, one built by analogy with a form of BiS₂, in space group C2/m too but with its atoms arranged differently, lies 20 meV per atom below the crystal."]}, "run_times": {"this_property": ["HSE06 single point with band energies, 2 runs (6 atoms): 13 s (36 k-points, bands at 3 k-points) and 59 s (135 k-points, bands at 8 k-points) on 16 vCPUs (AMD EPYC).", "HSE06+SOC single point with band energies (6 atoms, 36 k-points, bands at 3 k-points): 82 s on 16 vCPUs (Intel Xeon).", "Together these used 41 vCPU-minutes."]}}